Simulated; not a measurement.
{"material": "Pmmn Ag₃Sn(100) on Im-3m Fe(110)", "family": "joints between two conductors", "design": {"substrate": "Fe", "film": "Ag3Sn", "fit": 1}, "method": "One abrupt interface between two stoichiometric slabs in vacuum, at 0 K, with the film strained to the substrate. Each crystal was relaxed beforehand in r²SCAN+rVV10 in VASP. The learned potential PET-MAD ranked its faces and endings, and with D3 chose the arrangement, and but for a ferromagnet set the film's thinning and inner displacements and each slab's far face, which DFT holds as they are. r²SCAN+rVV10 in our DFT code (PAW, 480 eV, dipole correction) relaxed up to 6 Å on each side of the interface, and the same atoms of each slab alone, for up to three pairs of endings. The values are those of the pair with the highest work of separation less what its two cuts cost in the potential.", "check_against_measurements": {"summary": "The works were compared with published values for 30 pairs. The 6 pairs of solid elements, whose values rest on estimated surface energies, were 0.27 J/m² off (root mean square), but the 24 of a metal on a carbide, nitride or boride, mostly measured as liquid drops and then raised by 28% (the median by which the solid metals' calculated surface energies exceed their liquids' measured surface tensions), were 1.3 J/m² too high on average, and their differences hardly beat predicting none (1.15 against 1.26 J/m²). The work functions of 41 faces, nearly all of elements, were 0.31 eV off, and 0.11 eV too low on average. Works between other compounds, and the distance, are unchecked. About a fifth of the library was added after this comparison: most of its magnets, ordered alloys and semimetals, every crystal of over 24 atoms, and those with Pr, Nd or a noble gas.", "properties": {"work of separation": {"bar": "missed, with an error in a change of 1.18 J/m², against a bar of 0.45 and 1.44 for predicting no change", "least_change_taken_as_resolved": "1.45 J/m²"}, "contact potential": {"bar": "missed, with an error in a change of 0.41 eV, against a bar of 0.30 and 0.82 for predicting no change", "least_change_taken_as_resolved": "0.45 eV"}}}, "warnings": ["Nothing tests whether the two crystals would react, or whether this interface could be grown. Other faces, endings or oxygen contents can give very different values."], "substrate": {"formula": "Fe", "space_group": "Im-3m", "lattice_lengths_A": [2.855, 2.855, 2.855], "face": "(110)", "cells_in_the_ending": 1, "outer_planes_before_relaxing": "Fe, Fe at 2.0 Å", "bare_work_function_eV": 5.01}, "film": {"formula": "Ag3Sn", "space_group": "Pmmn", "lattice_lengths_A": [4.764, 6.022, 5.165], "face": "(100)", "cells_in_the_ending": 1, "outer_planes_before_relaxing": "Ag₃Sn, Ag₃Sn at 2.4 Å", "bare_work_function_eV": 4.52}, "fit": "2 cells of Ag₃Sn(100) on 11 of Fe(110), with [010] along [3-3-1], in 63.4 Å² and 106 atoms; the film is strained by +3.8% and −1.8% in the plane and −0.8% along its normal", "values": {"work_of_separation_J_per_m2": 2.81, "shortest_distance_across_A": 2.57, "contact_potential_eV": -0.5}, "standard_errors": {}, "definitions": {"work_of_separation_J_per_m2": "The energy to part the interface into two relaxed slabs, with the film still strained.", "shortest_distance_across_A": "The shortest distance between an atom of the substrate and one of the film.", "contact_potential_eV": "The film's work function less the substrate's, on the bare faces that join."}, "search": ["the learned potential PET-MAD, with D3's dispersion, relaxed 32 placings, and has a work of separation of 3.31 J/m² for this one", "Ag₃Sn ends, before relaxing and in one cell of its face, in Ag₃Sn, Ag₃Sn at 2.4 Å", "the potential has no spin, and was given Cr in place of Fe", "in the search, ferromagnetic Fe kept its bulk's structure throughout"], "other_endings": [], "bonding": "shortest distance across 2.57 Å (Ag–Fe, the film's atom first); contacts within 1.17 times their covalent radii and 0.7 Å of both atoms' shortest: Ag–Fe 28.4 per nm² at 2.57–3.21 Å, Sn–Fe 9.5 per nm² at 2.59–3.03 Å", "structure": {"cell_A": [[-5.769, 2.331, 0.0], [-4.121, -9.324, 0.0], [0.0, 0.0, 35.84]], "symbols": "Fe Fe Fe Fe Fe Fe Fe Fe Fe Fe Fe Fe Fe Fe Fe Fe Fe Fe Fe Fe Fe Fe Fe Fe Fe Fe Fe Fe Fe Fe Fe Fe Fe Fe Fe Fe Fe Fe Fe Fe Fe Fe Fe Fe Fe Fe Fe Fe Fe Fe Fe Fe Fe Fe Fe Fe Fe Fe Fe Fe Fe Fe Fe Fe Fe Fe Ag Ag Ag Sn Ag Ag Ag Sn Ag Ag Ag Sn Ag Ag Ag Sn Ag Ag Ag Sn Ag Ag Ag Sn Ag Ag Ag Sn Ag Ag Ag Sn Ag Ag Ag Sn Ag Ag Ag Sn", "substrate_atoms": 66, "positions_from_the_learned_potential_A": [[-6.59, -5.83, 6.83], [-7.42, -6.99, 8.85], [-6.59, -5.83, 10.87], [-7.42, -6.99, 12.89], [-6.59, -5.83, 14.91], [-7.42, -6.99, 16.92], [-7.42, -3.5, 6.83], [-8.24, -4.66, 8.85], [-7.42, -3.5, 10.87], [-8.24, -4.66, 12.89], [-7.42, -3.5, 14.91], [-8.24, -4.66, 16.92], [-4.12, -5.83, 6.83], [-4.94, -6.99, 8.85], [-4.12, -5.83, 10.87], [-4.94, -6.99, 12.89], [-4.12, -5.83, 14.91], [-4.94, -6.99, 16.92], [-4.94, -3.5, 6.83], [-5.77, -4.66, 8.85], [-4.94, -3.5, 10.87], [-5.77, -4.66, 12.89], [-4.94, -3.5, 14.91], [-5.77, -4.66, 16.92], [-5.77, -1.17, 6.83], [-6.59, -2.33, 8.85], [-5.77, -1.17, 10.87], [-6.59, -2.33, 12.89], [-5.77, -1.17, 14.91], [-6.59, -2.33, 16.92], [-2.47, -3.5, 6.83], [-3.3, -4.66, 8.85], [-2.47, -3.5, 10.87], [-3.3, -4.66, 12.89], [-2.47, -3.5, 14.91], [-3.3, -4.66, 16.92], [-3.3, -1.17, 6.83], [-4.12, -2.33, 8.85], [-3.3, -1.17, 10.87], [-4.12, -2.33, 12.89], [-3.3, -1.17, 14.91], [-4.12, -2.33, 16.92], [-4.12, 1.17, 6.83], [-4.94, 0.0, 8.85], [-4.12, 1.17, 10.87], [-4.94, 0.0, 12.89], [-4.12, 1.17, 14.91], [-4.94, 0.0, 16.92], [-0.82, -1.17, 6.83], [-1.65, -2.33, 8.85], [-0.82, -1.17, 10.87], [-1.65, -2.33, 12.89], [-0.82, -1.17, 14.91], [-1.65, -2.33, 16.92], [-5.77, -8.16, 6.83], [-2.47, 0.0, 8.85], [-5.77, -8.16, 10.87], [-2.47, 0.0, 12.89], [-5.77, -8.16, 14.91], [-2.47, 0.0, 16.92], [-9.07, -5.83, 6.83], [0.0, 0.0, 8.85], [-9.07, -5.83, 10.87], [0.0, 0.0, 12.89], [-9.07, -5.83, 14.91], [0.0, 0.0, 16.92], [-9.12, -6.82, 28.73], [-1.7, -1.53, 28.73], [-4.51, -0.4, 28.75], [-6.22, -7.98, 29.01], [-3.42, -1.72, 26.42], [-0.99, 0.08, 26.43], [-3.77, 1.2, 26.44], [-6.27, -0.49, 26.42], [-9.08, -6.8, 24.05], [-1.65, -1.53, 24.05], [-4.53, -0.36, 24.05], [-6.21, -7.97, 24.05], [-3.28, -1.76, 21.7], [-0.91, 0.08, 21.69], [-3.78, 1.16, 21.63], [-6.21, -0.5, 21.64], [-8.72, -6.6, 19.34], [-0.93, -1.38, 19.26], [-4.0, -0.53, 19.31], [-5.99, -7.95, 19.23], [-7.06, -2.16, 28.73], [-3.76, -6.19, 28.73], [-6.57, -5.06, 28.75], [-4.16, -3.32, 29.01], [-5.48, -6.38, 26.42], [-3.05, -4.58, 26.43], [-5.83, -3.46, 26.44], [-8.33, -5.15, 26.42], [-7.02, -2.13, 24.05], [-3.71, -6.19, 24.05], [-6.59, -5.02, 24.05], [-4.15, -3.31, 24.05], [-5.54, -6.32, 21.64], [-3.13, -4.65, 21.7], [-5.93, -3.4, 21.73], [-8.37, -5.16, 21.74], [-7.52, -1.7, 19.34], [-3.92, -6.04, 19.27], [-6.98, -4.5, 19.36], [-4.54, -3.28, 19.27]], "relaxed_positions_A": [[-6.59, -5.83, 6.83], [-7.42, -6.99, 8.85], [-6.59, -5.83, 10.87], [-7.41, -6.99, 12.9], [-6.58, -5.83, 14.93], [-7.45, -7.0, 16.96], [-7.42, -3.5, 6.83], [-8.24, -4.66, 8.85], [-7.42, -3.5, 10.87], [-8.24, -4.67, 12.9], [-7.41, -3.51, 14.91], [-8.21, -4.67, 16.97], [-4.12, -5.83, 6.83], [-4.94, -6.99, 8.85], [-4.12, -5.83, 10.87], [-4.94, -6.99, 12.9], [-4.1, -5.83, 14.93], [-4.93, -7.01, 16.93], [-4.94, -3.5, 6.83], [-5.77, -4.66, 8.85], [-4.94, -3.5, 10.87], [-5.77, -4.67, 12.89], [-4.93, -3.5, 14.9], [-5.68, -4.7, 16.94], [-5.77, -1.17, 6.83], [-6.59, -2.33, 8.85], [-5.77, -1.17, 10.87], [-6.59, -2.34, 12.88], [-5.77, -1.17, 14.87], [-6.51, -2.4, 16.89], [-2.47, -3.5, 6.83], [-3.3, -4.66, 8.85], [-2.47, -3.5, 10.87], [-3.3, -4.67, 12.89], [-2.47, -3.51, 14.88], [-3.2, -4.61, 16.96], [-3.3, -1.17, 6.83], [-4.12, -2.33, 8.85], [-3.3, -1.17, 10.87], [-4.12, -2.34, 12.88], [-3.29, -1.16, 14.87], [-4.08, -2.23, 16.88], [-4.12, 1.17, 6.83], [-4.94, 0.0, 8.85], [-4.12, 1.17, 10.87], [-4.94, 0.01, 12.88], [-4.13, 1.18, 14.9], [-5.02, 0.05, 16.88], [-0.82, -1.17, 6.83], [-1.65, -2.33, 8.85], [-0.82, -1.17, 10.87], [-1.65, -2.33, 12.88], [-0.83, -1.17, 14.89], [-1.68, -2.42, 16.88], [-5.77, -8.16, 6.83], [-2.47, 0.0, 8.85], [-5.77, -8.16, 10.87], [-2.47, 0.01, 12.88], [-5.78, -8.16, 14.92], [-2.55, -0.05, 16.97], [-9.07, -5.83, 6.83], [0.0, 0.0, 8.85], [-9.07, -5.83, 10.87], [0.0, 0.01, 12.89], [-9.06, -5.82, 14.92], [-0.08, 0.0, 16.92], [-9.16, -6.69, 28.71], [-1.75, -1.41, 28.72], [-4.56, -0.28, 28.73], [-6.27, -7.86, 28.99], [-3.47, -1.6, 26.4], [-1.04, 0.21, 26.41], [-3.82, 1.32, 26.42], [-6.31, -0.36, 26.41], [-9.13, -6.67, 24.04], [-1.69, -1.41, 24.04], [-4.58, -0.23, 24.04], [-6.26, -7.85, 24.04], [-3.38, -1.6, 21.67], [-1.0, 0.18, 21.66], [-3.86, 1.3, 21.66], [-6.29, -0.36, 21.64], [-8.9, -6.61, 19.3], [-1.25, -1.33, 19.21], [-4.28, -0.35, 19.31], [-6.1, -7.84, 19.24], [-7.1, -2.03, 28.71], [-3.81, -6.07, 28.72], [-6.62, -4.94, 28.73], [-4.21, -3.19, 28.99], [-5.53, -6.26, 26.4], [-3.1, -4.45, 26.41], [-5.88, -3.34, 26.42], [-8.37, -5.03, 26.41], [-7.07, -2.01, 24.04], [-3.75, -6.07, 24.04], [-6.64, -4.9, 24.04], [-4.2, -3.19, 24.04], [-5.55, -6.2, 21.64], [-3.12, -4.5, 21.67], [-5.96, -3.29, 21.67], [-8.42, -5.03, 21.71], [-7.29, -1.85, 19.32], [-3.8, -6.06, 19.25], [-6.78, -4.77, 19.34], [-4.37, -3.24, 19.25]], "largest_force_eV_per_A": 0.07}, "run_times": ["structure search with the learned potential PET-MAD and D3 (106 atoms): 105 s on 16 vCPUs (AMD EPYC).", "r²SCAN+rVV10 relaxation of a slab in our DFT code, 3 runs (40 to 106 atoms): 42 to 1,870 s each on 16 vCPUs (AMD EPYC).", "r²SCAN+rVV10 single point of a slab in our DFT code (106 atoms): 433 s on 60 vCPUs (AMD EPYC).", "r²SCAN+rVV10 single point of a slab in our DFT code, 2 runs (40 to 66 atoms): 46 to 134 s each on 16 vCPUs (AMD EPYC)."]}